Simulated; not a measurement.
{"formula": "Au2HfIn", "space_group": "Fm-3m", "property": "electron–phonon coupling and superconductivity", "method": {"name": "Harmonic phonons and their coupling to the electrons by linear response in r²SCAN, without spin–orbit coupling, and then the isotropic Eliashberg equations, with an assumed μ* of 0.13, the conventional value (arXiv:cond-mat/9604124), which we take at the phonons' root mean square energy", "program": "dft", "known_error": "In our tests on 39 superconductors it gave 0.3 to 5.5 times the measured transition temperature, and typically 1.3 times, on 20 its λ was typically 1.5 times the value inferred from experiment, and a few metals that hardly superconduct, or don't, got transitions of up to 12 K."}, "notes": ["The mesh of phonons stands for a supercell 12 Å wide. The electrons' smearing of 0.4 eV, with which the phonons were calculated, can hide a weak charge-density wave. For the sums over the Fermi surface, the phonons and their coupling were interpolated onto a much denser mesh.", "Spin–orbit coupling is left out, which may matter with Au.", "Our own script gets the gap at 0 K, which is Δ and not 2Δ, from the isotropic transition by Mitrović's fit, the coherence length from that gap, and the penetration depth from λ and the plasma energy, as means over directions for a crystal without defects."], "caution": "Some of these results are doubtful; see the notes after them.", "values": {"electron_phonon_coupling_lambda": 0.47, "lambda_by_the_element_that_moves": {"Au": 0.3, "Hf": 0.09, "In": 0.07}, "three_lowest_branches_share_of_lambda_percent": 55, "most_strongly_coupled_share_of_the_zone_that_gives_half_of_lambda_percent": 40, "superconducting_temperature_K": 0.36, "superconducting_temperature_at_other_mu_star_K": {"0.10": 0.67, "0.16": 0.17}, "superconducting_temperature_anisotropic_K": 0.36, "superconducting_temperature_by_mcmillans_formula_K": 0.41, "superconducting_temperature_by_allen_and_dynes_formula_K": 0.42, "superconducting_gap_meV": 0.055, "london_penetration_depth_nm": 42, "coherence_length_nm": 2400, "sommerfeld_coefficient_with_phonon_enhancement_mJ_per_K2_per_mol_of_formula_units": 3.7, "states_of_both_spins_at_fermi_level_per_eV_per_atom": 0.27, "plasma_energy_eV": 5.7, "root_mean_square_fermi_speed_1e6_m_per_s": 0.94, "coupling_weighted_logarithmic_mean_phonon_energy_meV": 6.8, "coupling_weighted_root_mean_square_phonon_energy_meV": 8.5, "lambda_times_mean_square_phonon_energy_meV2": 34, "phonon_energy_below_which_half_of_lambda_lies_meV": 6.1, "highest_phonon_energy_meV": 19}, "structure": {"cell": {"a": 6.736}, "sites": [["Au", "8c", 0.25, 0.25, 0.25], ["Hf", "4a", 0, 0, 0], ["In", "4b", 0.5, 0.5, 0.5]], "relaxed_in": "r²SCAN", "starting_structure": "a calculated one from the Materials Project"}, "ground_state": {"method": "r²SCAN", "program": "dft", "energy_above_hull_meV_per_atom": 66, "magnetic_order": "none"}, "notes_on_the_results": {"notes": ["The anisotropic transition temperature is from equations that let the gap vary over the Fermi surface, and follow the density of states away from the Fermi level. At a quarter of that temperature, the middle 90% of the states at the Fermi level have gaps of 0.048 to 0.065 meV, a spread of 30% of their mean. With a transition under 1 K, that spread is unsure, and isn't among the values.", "With an eighth of the points on the mesh for the Fermi surface, λ comes out within 1%, and the transition within 0.1 K. The full mesh's density of states is within 3% of the converged one. The phonons' own mesh wasn't refined. At q = (0.5, 0.5, 0.5) in the reciprocal axes of the cell that is given, where a distortion would double the primitive cell, the phonons are merely interpolated, so an instability there could be missed."]}, "run_times": {"this_property": ["r²SCAN single point (4 atoms, 5×5×5 k-mesh): 4 s on 4 vCPUs (AMD EPYC).", "r²SCAN relaxation, 2 runs (4 atoms, 3 steps): 6 s (8×8×8 k-mesh) and 12 s (14×14×14 k-mesh) on 4 vCPUs (AMD EPYC).", "r²SCAN DFPT electron–phonon coupling with its ground state, Boltzmann resistivity and Eliashberg equations (4 atoms, 432 k-points, 16-point q-mesh, 16,000-point fine k- and q-mesh): 5.8 min on 16 vCPUs (AMD EPYC).", "Together these used 95 vCPU-minutes."]}}